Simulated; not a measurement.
{"material": "amorphous As₁₈S₈₂", "nominal_atomic_percent": {"As": 18.0, "S": 82.0}, "how_its_cells_were_made": "A learned potential (a NEP) cooled 6 melts of about 100 atoms (starting temperature 1200 K) at 0.7 K/ps, under 0.3 GPa, and another, PET-MAD, annealed them. VASP, in r²SCAN+rVV10 without spin, then relaxed each glass's atoms and volume at 0 K. The melts were cooled under a load, which was chosen to bring six trial glasses near their measured densities. So fast a quench leaves more disorder than a real glass has, and the composition may really crystallise or unmix.", "cell": "Number 3 of 6. One cell's values scatter about the glass's.", "atoms_in_the_cell": {"As": 18, "S": 82}, "structure": {"method": "A learned potential's quench, last relaxed in r²SCAN+rVV10 by our DFT code.", "cubic_cell_side_angstrom": 13.911, "positions_angstrom": {"As": [[0.75, 2.26, 3.46], [11.84, 3.81, 3.88], [2.84, 12.79, 13.72], [7.6, 2.52, 1.31], [12.07, 5.93, 7.38], [8.1, 7.68, 5.24], [10.72, 13.61, 1.55], [11.79, 2.77, 7.87], [13.9, 13.77, 6.87], [3.38, 12.34, 7.04], [11.63, 9.15, 8.18], [6.0, 5.17, 6.36], [4.19, 13.28, 3.46], [8.46, 8.01, 11.98], [8.82, 11.2, 7.65], [5.92, 12.28, 9.64], [13.2, 11.81, 13.64], [6.18, 9.82, 6.66]], "S": [[9.58, 11.6, 1.96], [13.0, 3.18, 12.55], [6.16, 6.98, 0.62], [6.99, 0.99, 12.01], [10.38, 7.44, 5.28], [10.58, 4.37, 6.69], [8.28, 1.06, 6.19], [0.83, 13.36, 12.91], [7.46, 9.22, 4.01], [10.47, 1.98, 3.92], [6.63, 7.14, 10.97], [1.09, 7.6, 1.86], [2.05, 9.56, 8.58], [13.69, 3.4, 5.19], [2.72, 5.01, 8.09], [7.1, 3.82, 7.84], [4.01, 4.38, 11.02], [10.62, 10.14, 1.09], [6.68, 1.71, 10.25], [8.77, 13.14, 5.27], [3.67, 8.94, 4.43], [4.65, 9.92, 12.88], [11.69, 6.72, 1.34], [10.79, 7.17, 8.8], [7.93, 12.95, 8.76], [8.58, 2.35, 4.61], [0.65, 10.97, 9.04], [2.05, 3.9, 2.44], [5.0, 12.45, 5.41], [7.87, 10.23, 12.03], [4.42, 8.38, 6.26], [2.42, 11.27, 1.44], [6.39, 0.02, 3.27], [2.02, 3.07, 0.57], [4.32, 1.44, 12.6], [5.33, 3.23, 5.36], [2.26, 7.06, 0.26], [12.95, 4.44, 8.86], [10.52, 2.17, 9.69], [1.0, 7.81, 8.28], [6.51, 10.55, 13.53], [4.1, 2.22, 10.86], [4.43, 13.65, 8.53], [6.8, 0.37, 1.3], [8.33, 4.94, 9.06], [13.53, 6.17, 2.08], [7.4, 5.22, 10.87], [1.87, 8.38, 12.63], [12.64, 10.75, 11.68], [5.61, 3.73, 1.46], [0.45, 8.74, 5.09], [0.77, 4.13, 13.16], [5.52, 10.2, 8.87], [7.49, 8.03, 7.35], [10.29, 12.49, 6.45], [12.51, 8.81, 12.3], [2.09, 0.05, 6.08], [12.89, 13.79, 10.22], [2.06, 10.12, 4.76], [4.36, 11.44, 2.12], [12.33, 9.79, 2.49], [13.59, 11.56, 7.3], [5.61, 5.1, 13.86], [12.67, 13.1, 2.73], [8.16, 2.44, 13.05], [3.28, 3.5, 5.44], [0.24, 7.78, 11.54], [7.51, 5.61, 4.67], [11.0, 0.19, 9.48], [11.31, 3.95, 13.52], [2.24, 4.68, 10.05], [10.9, 9.29, 5.89], [1.25, 7.31, 6.24], [10.16, 10.46, 9.32], [8.14, 7.28, 0.25], [3.6, 11.42, 11.97], [12.83, 2.56, 2.19], [2.65, 3.04, 7.31], [11.5, 13.3, 13.39], [11.45, 5.99, 13.33], [0.37, 0.73, 8.97], [12.13, 11.36, 3.72]]}}, "density": {"method": "The volume that VASP's r²SCAN+rVV10 gave after the learned potential's quench.", "known_error": "It was about 4% under the measured density in 32 chalcogenide glasses and films.", "g_per_cm3": 2.45}, "thermal_conductivity": {"method": "Calculated by the harmonic theory of Allen and Feldman, in r²SCAN+rVV10 without spin, by our plane-wave PAW DFT code. That relaxed the cell's atoms again at its volume, to 0.003 eV/Å, and found its force constants by perturbation theory, at 300 eV and Γ. They were interpolated to 4×4×4 wavevectors, with the long-ranged forces of the Born charges. A mode's diffusivity sums its couplings to the others by the heat flux, and we gave that sum's delta function a Gaussian's standard deviation of 0.61 meV, which is four spacings of the lower half of the modes. The modes have Bose–Einstein statistics, and the structure is frozen at every temperature. Anharmonicity, the long free paths of sound waves, any electrons' heat and a film's interfaces are left out.", "known_error": "It usually reads low, and it failed its check on changes. For about 35 chalcogenide glasses and films at room temperature, it gave a median of about 0.75 of the measured value, and 0.6 to 1.15 for eight in ten. Most bulk selenides read about 0.7, as did Ge₂Sb₂Te₅, the best-measured film, while one laboratory's films and two Te-rich glasses mostly read high. It followed the changes among bulk Ge–Ga–Se glasses, but among like tellurides it did worse than assuming none. Other temperatures are unchecked, and many such glasses soften or crystallise below 600 K.", "at_300_k_w_per_m_k": 0.149, "along_x_y_and_z_at_300_k_w_per_m_k": [0.148, 0.163, 0.135], "by_temperature_w_per_m_k": {"100 K": 0.131, "150 K": 0.14, "200 K": 0.145, "250 K": 0.147, "300 K": 0.149, "400 K": 0.15, "500 K": 0.151, "600 K": 0.151}}, "dielectric_response": {"method": "Perturbation theory in r²SCAN+rVV10 by our DFT code, on one shifted k-point, with the ions' part from the harmonic modes at Γ. One soft mode can dominate that part in a cell.", "known_error": "These weren't checked against measurements, and defect levels in a quenched cell's gap can inflate them. In 99 chalcogenide cells the electronic constant was a median 6% above that of a method in VASP, and the static one 9%.", "electronic_dielectric_constant": 5.2, "static_dielectric_constant": 6.52, "mean_born_charges_e": {"As": 1.83, "S": -0.4}}, "run_times": ["r²SCAN+rVV10 relaxation, perturbation theory with a field and Allen–Feldman sums in our DFT code (100 atoms): 649 s on 16 vCPUs (AMD EPYC)."]}